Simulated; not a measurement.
{"formula": "Gd3(BO3)2F3", "space_group": "C2/c", "property": "phonon spectrum", "method": {"name": "harmonic phonons by finite displacements in r²SCAN", "program": "The DFT code for the forces and phonopy 4.13 for the interpolation, with our own scripts for the force constants and sums", "known_error": "In our tests of r²SCAN on magnetic insulators, mostly with a U, the highest optical frequency at Γ, without any longitudinal shift, was typically 1% from the measured one and at worst 35% (17 crystals), and the entropy, which lacks the spins' part, up to 22% too low (4)."}, "notes": ["The force constants are from frozen waves at 8 distinct wavevectors, on a superlattice that is at least 12 Å across.", "Its magnetic state has less symmetry than its space group, as has any distortion that comes with it, which can split modes, and where it makes two kinds of one named point, the softer is listed.", "The LO–TO splitting is from Born charges and ε∞ found by perturbation theory with PBEsol, on the crystal as relaxed in PBEsol, so the longitudinal modes and the highest frequency are less sure than the rest.", "The optical frequencies at Γ are without the shift of the longitudinal modes.", "The sums over the modes are given whether or not the crystal survives to each temperature, and leave out anharmonicity, thermal expansion and the spins' part.", "The forces are those of its calculated ferrimagnetic order at 0 K.", "An instability between the calculated wavevectors could be missed, as could a weak one to a uniform strain.", "The Debye temperature is that of a Debye spectrum with the same mean frequency, and can lie far from the usual one, which rests on the sound waves.", "The dispersion's lines are in the reciprocal axes of the conventional cell, and run from Γ up to the wave that doubles the primitive cell. A point with * is interpolated, which is least sure for the lowest branches, and can make a real mode imaginary. At ζ = 0 the longitudinal modes have their shift for that direction. The moments make some equivalent directions unlike. Each line is only one of those, and its indices don't say which.", "Wavevectors q are in the reciprocal axes of the conventional cell.", "The remaining notes are on the crystal's structure and ground state.", "The gap in r²SCAN is typically 20 to 30% too narrow, by our tests.", "r²SCAN can choose the wrong magnetic order, or give one to a crystal that really has none."], "caution": "The crystal's structure or ground state is in some doubt; see the notes after the results.", "values": {"has_imaginary_modes": false, "highest_frequency_cm-1": 1393, "optical_frequencies_at_gamma_cm-1": [77, 80, 93, 108, 112, 116, 121, 122, 124, 124, 133, 136, 145, 151, 156, 158, 172, 179, 182, 183, 195, 195, 201, 214, 216, 217, 218, 220, 226, 236, 254, 256, 257, 258, 272, 278, 290, 292, 305, 312, 317, 330, 330, 336, 342, 355, 358, 362, 363, 377, 389, 399, 405, 411, 422, 458, 490, 553, 556, 564, 581, 649, 650, 657, 678, 691, 692, 764, 769, 918, 926, 930, 931, 1188, 1192, 1206, 1209, 1275, 1295, 1299, 1386], "highest_longitudinal_frequency_at_gamma_cm-1": 1393, "frequencies_at_zone_boundary_cm-1": {"q = (0, 0, 1/2)": [55, 55, 57, 57, 97, 97, 107, 107, 114, 114, 125, 125, 135, 135, 140, 140, 149, 149, 162, 162, 187, 187, 190, 190, 196, 196, 203, 203, 221, 221, 229, 229, 240, 240, 260, 260, 272, 272, 284, 284, 302, 302, 317, 317, 330, 330, 350, 350, 358, 358, 375, 375, 381, 381, 405, 405, 430, 430, 478, 478, 559, 559, 569, 569, 657, 657, 667, 667, 693, 693, 767, 767, 920, 920, 932, 932, 1194, 1194, 1205, 1205, 1288, 1288, 1391, 1391], "q = (1/2, 1/2, 0)": [60, 73, 75, 84, 85, 92, 98, 109, 112, 115, 120, 122, 124, 136, 140, 148, 149, 156, 166, 174, 178, 180, 184, 191, 194, 206, 212, 213, 215, 217, 224, 232, 241, 257, 260, 264, 274, 280, 283, 286, 296, 299, 318, 323, 336, 339, 345, 347, 351, 361, 364, 372, 375, 396, 398, 408, 410, 438, 454, 470, 554, 555, 573, 575, 651, 651, 668, 669, 695, 719, 766, 770, 921, 923, 928, 932, 1179, 1190, 1235, 1246, 1287, 1291, 1322, 1344], "q = (1, 0, 0)": [63, 64, 82, 83, 87, 91, 95, 100, 109, 110, 112, 122, 130, 131, 135, 154, 157, 157, 163, 166, 167, 182, 184, 188, 191, 202, 206, 214, 225, 225, 232, 236, 245, 261, 261, 267, 268, 274, 290, 292, 297, 299, 309, 316, 321, 331, 333, 349, 365, 367, 370, 370, 383, 386, 408, 422, 439, 448, 455, 461, 553, 555, 561, 584, 649, 650, 657, 678, 700, 726, 758, 766, 920, 926, 930, 930, 1188, 1192, 1208, 1247, 1275, 1295, 1326, 1347], "q = (1/2, 1/2, 1/2)": [70, 71, 78, 80, 94, 95, 101, 104, 106, 111, 118, 119, 129, 138, 141, 143, 154, 159, 166, 171, 183, 183, 185, 185, 194, 202, 204, 213, 222, 229, 231, 238, 242, 248, 254, 259, 272, 278, 280, 286, 299, 305, 312, 325, 334, 334, 338, 341, 350, 353, 362, 379, 385, 391, 396, 409, 414, 446, 455, 470, 560, 562, 566, 567, 659, 659, 663, 663, 694, 714, 769, 772, 921, 924, 928, 931, 1183, 1188, 1229, 1231, 1288, 1304, 1332, 1347], "q = (1, 0, 1/2)": [75, 75, 78, 78, 89, 89, 95, 95, 112, 112, 116, 116, 124, 124, 146, 146, 153, 153, 170, 170, 173, 173, 188, 188, 192, 192, 211, 211, 224, 224, 235, 235, 256, 256, 266, 266, 272, 272, 281, 281, 298, 298, 309, 309, 320, 320, 349, 349, 368, 368, 381, 381, 388, 388, 401, 401, 440, 440, 459, 459, 556, 556, 570, 570, 657, 657, 665, 665, 712, 712, 762, 762, 922, 922, 930, 930, 1196, 1196, 1209, 1209, 1312, 1312, 1332, 1332]}, "dispersion_cm-1": {"(ζ, 0, 0)": {"ζ = 0": [0, 0, 0, 77, 81, 93, 108, 113, 121, 122, 124, 124, 133, 133, 136, 145, 151, 156, 159, 172, 179, 182, 183, 195, 201, 213, 214, 216, 218, 220, 226, 236, 245, 256, 257, 258, 263, 278, 289, 292, 305, 312, 317, 330, 330, 330, 336, 342, 355, 362, 362, 363, 377, 389, 405, 411, 414, 437, 458, 490, 553, 556, 564, 581, 649, 651, 657, 679, 691, 721, 764, 769, 918, 926, 930, 931, 1188, 1192, 1206, 1243, 1275, 1295, 1299, 1386], "ζ = 1/2*": [37, 38, 65, 80, 83, 95, 100, 107, 109, 116, 118, 125, 132, 133, 136, 150, 151, 158, 158, 174, 179, 179, 183, 193, 195, 201, 206, 220, 224, 227, 229, 233, 245, 249, 259, 265, 267, 281, 282, 296, 299, 310, 314, 319, 325, 331, 335, 346, 361, 365, 366, 372, 375, 387, 404, 418, 421, 441, 457, 480, 553, 555, 562, 583, 649, 651, 657, 678, 696, 723, 761, 767, 919, 926, 929, 930, 1188, 1192, 1207, 1245, 1275, 1295, 1308, 1371], "ζ = 1": [63, 64, 82, 83, 87, 91, 95, 100, 109, 110, 112, 122, 130, 131, 135, 154, 157, 157, 163, 166, 167, 182, 184, 188, 191, 202, 206, 214, 225, 225, 232, 236, 245, 261, 261, 267, 268, 274, 290, 292, 297, 299, 309, 316, 321, 331, 333, 349, 365, 367, 370, 370, 383, 386, 408, 422, 439, 448, 455, 461, 553, 555, 561, 584, 649, 650, 657, 678, 700, 726, 758, 766, 920, 926, 930, 930, 1188, 1192, 1208, 1247, 1275, 1295, 1326, 1347]}, "(0, ζ, 0)": {"ζ = 0": [0, 0, 0, 77, 81, 97, 108, 113, 116, 121, 122, 124, 124, 133, 136, 145, 151, 157, 158, 172, 182, 183, 190, 195, 200, 201, 214, 216, 217, 220, 226, 236, 252, 254, 256, 258, 272, 278, 289, 292, 295, 306, 312, 317, 330, 335, 337, 355, 358, 362, 363, 377, 389, 389, 399, 405, 411, 422, 458, 491, 554, 556, 564, 581, 649, 650, 659, 679, 692, 719, 764, 769, 918, 926, 930, 931, 1192, 1206, 1209, 1232, 1275, 1295, 1299, 1393], "ζ = 1/2*": [64, 71, 71, 84, 85, 94, 100, 101, 110, 115, 120, 125, 126, 132, 140, 151, 151, 159, 163, 175, 177, 181, 184, 190, 201, 206, 210, 213, 218, 218, 221, 228, 242, 255, 261, 267, 269, 280, 284, 289, 294, 299, 314, 325, 336, 341, 342, 346, 353, 359, 363, 376, 385, 389, 398, 409, 410, 437, 453, 470, 554, 555, 572, 575, 651, 651, 668, 669, 698, 716, 767, 770, 921, 922, 929, 931, 1181, 1189, 1234, 1247, 1285, 1292, 1320, 1345], "ζ = 1": [63, 64, 82, 83, 87, 91, 95, 100, 109, 110, 112, 122, 130, 131, 135, 154, 157, 157, 163, 166, 167, 182, 184, 188, 191, 202, 206, 214, 225, 225, 232, 236, 245, 261, 261, 267, 268, 274, 290, 292, 297, 299, 309, 316, 321, 331, 333, 349, 365, 367, 370, 370, 383, 386, 408, 422, 439, 448, 455, 461, 553, 555, 561, 584, 649, 650, 657, 678, 700, 726, 758, 766, 920, 926, 930, 930, 1188, 1192, 1208, 1247, 1275, 1295, 1326, 1347]}, "(0, 0, ζ)": {"ζ = 0": [0, 0, 0, 77, 81, 93, 110, 113, 117, 121, 122, 124, 124, 133, 136, 151, 152, 156, 158, 172, 179, 182, 194, 195, 197, 201, 214, 216, 218, 220, 222, 226, 238, 256, 257, 258, 262, 278, 289, 290, 292, 305, 312, 317, 330, 330, 342, 351, 355, 362, 363, 377, 389, 399, 405, 406, 411, 441, 458, 490, 553, 556, 564, 581, 649, 657, 660, 679, 691, 695, 764, 769, 918, 926, 930, 931, 1188, 1192, 1206, 1217, 1275, 1299, 1386, 1388], "ζ = 1/4*": [29, 32, 63, 72, 74, 94, 106, 111, 114, 118, 123, 127, 128, 135, 137, 147, 150, 155, 159, 176, 183, 184, 191, 191, 195, 195, 207, 215, 216, 223, 226, 226, 236, 252, 256, 258, 267, 278, 285, 290, 295, 304, 315, 317, 330, 330, 345, 351, 356, 361, 366, 377, 383, 394, 404, 405, 418, 437, 466, 487, 554, 560, 562, 577, 653, 657, 660, 675, 692, 695, 765, 768, 918, 923, 931, 932, 1190, 1193, 1204, 1212, 1279, 1296, 1389, 1390], "ζ = 1/2": [55, 55, 57, 57, 97, 97, 107, 107, 114, 114, 125, 125, 135, 135, 140, 140, 149, 149, 162, 162, 187, 187, 190, 190, 196, 196, 203, 203, 221, 221, 229, 229, 240, 240, 260, 260, 272, 272, 284, 284, 302, 302, 317, 317, 330, 330, 350, 350, 358, 358, 375, 375, 381, 381, 405, 405, 430, 430, 478, 478, 559, 559, 569, 569, 657, 657, 667, 667, 693, 693, 767, 767, 920, 920, 932, 932, 1194, 1194, 1205, 1205, 1288, 1288, 1391, 1391]}}, "density_of_states": {"bin_width_cm-1": 100, "percent_of_modes": [8, 23, 18, 16, 7, 5, 6, 4, 0, 5, 0, 2, 4, 3]}, "mean_frequency_cm-1": 428, "mean_frequency_by_element_cm-1": {"Gd": 136, "B": 892, "O": 507, "F": 254}, "debye_temperature_of_the_mean_frequency_K": 821, "widest_gap_cm-1": 247, "branch_groups": [{"branches": 60, "range_cm-1": [0, 491], "kinetic_energy_percent": {"O": 36, "Gd": 30, "F": 30}}, {"branches": 4, "range_cm-1": [552, 584], "kinetic_energy_percent": {"O": 90}}, {"branches": 4, "range_cm-1": [648, 679], "kinetic_energy_percent": {"O": 91}}, {"branches": 2, "range_cm-1": [691, 727], "kinetic_energy_percent": {"B": 66, "O": 32}}, {"branches": 2, "range_cm-1": [759, 772], "kinetic_energy_percent": {"B": 70, "O": 30}}, {"branches": 4, "range_cm-1": [918, 932], "kinetic_energy_percent": {"O": 99}}, {"branches": 4, "range_cm-1": [1179, 1249], "kinetic_energy_percent": {"B": 73, "O": 27}}, {"branches": 4, "range_cm-1": [1275, 1393], "kinetic_energy_percent": {"B": 74, "O": 25}}], "zero_point_energy_meV_per_atom": 79.6, "vibrational_free_energy_meV_per_atom": {"50 K": 79, "100 K": 78, "200 K": 68, "298 K": 52, "600 K": -33, "1000 K": -199}, "vibrational_entropy_J_per_K_mol_atoms": {"50 K": 1.4, "100 K": 5.2, "200 K": 13.1, "298 K": 19.6, "600 K": 33.7, "1000 K": 45.4}, "isochoric_heat_capacity_J_per_K_mol_atoms": {"50 K": 3.1, "100 K": 8.2, "200 K": 14.6, "298 K": 17.8, "600 K": 22.1, "1000 K": 23.8}, "isochoric_specific_heat_at_298_K_J_per_g_K": 0.387, "mean_on_site_force_constant_N_per_m": {"Gd": 224, "B": 608, "O": 323, "F": 83}, "rms_displacement_along_one_axis_at_298_K_Å": {"Gd": 0.069, "B": 0.072, "O": 0.08, "F": 0.103}, "rms_displacement_along_one_axis_at_0_K_Å": {"Gd": 0.031, "B": 0.051, "O": 0.054, "F": 0.064}, "rms_displacement_by_axis_at_298_K_Å": {"Gd": {"a": 0.074, "b": 0.067, "c": 0.064}, "B": {"a": 0.077, "b": 0.074, "c": 0.065}, "O": {"a": 0.086, "b": 0.081, "c": 0.072}, "F": {"a": 0.097, "b": 0.099, "c": 0.113}}}, "structure": {"cell": {"a": 12.733, "b": 6.203, "c": 8.271, "beta": 97.33}, "sites": [["Gd", "4e", 0, 0.0998, 0.25], ["Gd", "8f", 0.1771, 0.3944, 0.6785], ["B", "8f", 0.1801, 0.0926, 0.0219], ["O", "8f", 0.1496, 0.2295, 0.1373], ["O", "8f", 0.1482, 0.1055, 0.8573], ["O", "8f", 0.24, 0.4454, 0.4257], ["F", "4e", 0, 0.4792, 0.25], ["F", "8f", 0.052, 0.1783, 0.5388]], "relaxed_in": "r²SCAN", "starting_structure": "a calculated one from the Materials Project"}, "ground_state": {"method": "r²SCAN", "program": "dft", "energy_above_hull_meV_per_atom": 16, "magnetic_order": "ferrimagnetic", "kind_of_order_is_decided_in_this_method": false}, "notes_on_the_results": {"notes": ["The zone's boundary is listed only where a wave doubles the cell. The softest mode there has 78% of its kinetic energy on Gd and 12% on O, and moves the atoms mostly along a. Gd moves furthest.", "The remaining notes are on the crystal's structure and ground state.", "The magnetic order is undecided, since the lowest states are too close to rank with confidence."]}, "run_times": {"this_property": ["r²SCAN single point, 379 runs (spin-polarised): from 24 s (28 atoms, 48 k-points) to 2.6 min (56 atoms, 24 k-points) on 16 vCPUs, summing to 5.8 h.", "PBEsol single point, 2 runs (28 atoms, spin-polarised): 9 s (30 k-points) and 31 s (120 k-points) on 16 vCPUs (AMD EPYC).", "PBEsol relaxation (28 atoms, 30 k-points, spin-polarised, 7 steps): 20 s on 16 vCPUs (AMD EPYC).", "PBEsol single point with band energies, 2 runs (28 atoms, 120 k-points, spin-polarised): 36 s (bands at 47 k-points) and 53 s (bands at 133 k-points) on 16 vCPUs (AMD EPYC).", "PBEsol DFPT permittivity and Born charges with their ground state (28 atoms, 30 k-points, further k-points of its own for the field's response, spin-polarised): 51 s on 16 vCPUs (AMD EPYC).", "phonopy, phonon spectrum and thermal properties from given force constants (28 atoms): 15 s on 4 vCPUs (AMD EPYC).", "phonopy, phonon density of states from given force constants (28 atoms): 6 s on 4 vCPUs (AMD EPYC).", "phonopy, phonon dispersion from given force constants (28 atoms): 2 s on 4 vCPUs (AMD EPYC).", "Together these used 94 vCPU-hours."]}}